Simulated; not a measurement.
{"formula": "SrZnIn", "space_group": "P-6m2", "property": "plasma frequency and Fermi velocity", "method": {"name": "r²SCAN", "program": "The DFT code and BoltzTraP2 26.3.1", "known_error": "In our tests on 28 metals, its plasma frequencies missed the measured ones by 13% in the median and were mostly too high, most of all in the magnets Fe and FeSn, at 1.7 and 2.6 times the measured."}, "notes": ["BoltzTraP2 interpolated the bands from 216 irreducible k-points. The sums over the Fermi surface are at 300 K, without spin–orbit coupling. The plasma frequency is Drude's, unscreened. All electrons are taken to have one mean free path λ, which isn't calculated. Correlations that make electrons heavier are left out."], "values": {"plasma_frequency_eV": 4.61, "rms_fermi_velocity_1e5_m_per_s": 7.15, "resistivity_times_mean_free_path_1e-16_ohm_m2": 18.0, "lowest_plasma_frequency_eV": 3.63, "highest_plasma_frequency_eV": 6.11, "resistivity_times_mean_free_path_along_best_axis_1e-16_ohm_m2": 10.6, "resistivity_times_mean_free_path_along_worst_axis_1e-16_ohm_m2": 27.6}, "structure": {"cell": {"a": 4.823, "c": 4.081}, "sites": [["Sr", "1a", 0, 0, 0], ["Zn", "1d", "1/3", "2/3", 0.5], ["In", "1f", "2/3", "1/3", 0.5]], "relaxed_in": "r²SCAN", "starting_structure": "a calculated one from the Alexandria database"}, "ground_state": {"method": "r²SCAN", "program": "dft", "energy_above_hull_meV_per_atom": 20, "magnetic_order": "none"}, "notes_on_the_results": {"notes": ["The plasma frequency is 3.63 eV in the ab plane and 6.11 along c, with a root mean square of 4.61. On their own k-mesh, these sums have 0.44 states per eV and atom at the Fermi level.", "The resistivity times λ is 27.6 × 10⁻¹⁶ Ω m² in the ab plane and 10.6 along c, with a harmonic mean of 18.0.", "The remaining notes are on the crystal's structure and ground state.", "Another structure of this formula, one from OQMD in space group Pnma, lies 16 meV per atom below the crystal."]}, "run_times": {"this_property": ["r²SCAN single point with band energies, 3 runs (3 atoms, 640 k-points): from 10 s (bands at 98 k-points) to 19 s (bands at 320 k-points) on 4 vCPUs, summing to 41 s.", "BoltzTraP2, band interpolation and Boltzmann transport, 2 runs (3 atoms, 4 bands): 11 s (98 irreducible k-points) and 16 s (216 irreducible k-points) on 4 vCPUs (AMD EPYC).", "Together these used 4.5 vCPU-minutes."]}}